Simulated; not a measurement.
{"formula": "Pd2Se3", "space_group": "C2/m", "property": "band gap", "method": {"name": "HSE06, without phonons or spin–orbit coupling", "program": "dft", "known_error": "In our tests HSE06 closed several narrow gaps, of up to 0.3 eV, and an optical one of 0.75 eV. A zero can also be false where the real crystal has a lower symmetry."}, "notes": ["The calculation keeps the crystal's symmetry, so it could miss a gap that needs orbitals or charges to order, or atoms to pair."], "structure": {"cell": {"a": 14.983, "b": 3.851, "c": 7.394, "beta": 100.15}, "sites": [["Pd", "2a", 0, 0, 0], ["Pd", "2d", 0, 0.5, 0.5], ["Pd", "4i", 0.2466, 0, 0.7402], ["Se", "4i", 0.1753, 0, 0.0736], ["Se", "4i", 0.3331, 0, 0.4635], ["Se", "4i", 0.4556, 0, 0.176]], "relaxed_in": "r²SCAN", "starting_structure": "a calculated one from the Open Quantum Materials Database"}, "values": {"band_gap_eV": 0.0}, "ground_state": {"method": "r²SCAN", "program": "dft", "energy_above_hull_meV_per_atom": 111, "band_gap_eV": 0.0, "magnetic_order": "none"}, "notes_on_the_results": {"notes": ["The remaining notes are on the crystal's structure and ground state.", "Another structure of this formula, one from OQMD in space group Pmmn, lies 100 meV per atom below the crystal."]}, "run_times": {"this_property": ["HSE06 single point with band energies (10 atoms, 80 k-points, bands at 10 k-points): 53 s on 16 vCPUs (Intel Xeon).", "HSE06 single point (10 atoms, 80 k-points): 24 s on 16 vCPUs (Intel Xeon).", "Together these used 21 vCPU-minutes."]}}